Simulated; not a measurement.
{"property": "core-level binding energies and their shifts (XPS)", "surface": "bare TiN(100)", "species": "InMe3 (trimethylindium), adsorbed whole. Its In is bonded to 1 N of the surface.", "structure_from": "r²SCAN+rVV10 in our DFT code relaxed it, after a search with a learned potential. It's the lowest structure found in which the adsorbate stays whole, and its reactions, which may lead lower, weren't searched for. In that functional it lies at -1.48 eV from the clean slab and the free adsorbate.", "series": ["Core levels after adsorption of the compounds MMe3 on bare TiN(100), changing the central atom M", "Core levels after adsorption of InMe3 on the bare (100) faces of cubic nitrides and carbides, changing the compound", "Core levels after adsorption of InMe3 on the metals, nitrides and oxides that meet in selective deposition, changing the surface"], "slab": "The slab was cut from the bulk crystal, with 4 atomic layers. The lowest 2 are held at the bulk's places. Here its cell has 52 Ti, 52 N, In, 3 C and 9 H in all, on 1.16 nm², which makes 0.86 of the added species per nm².", "definition": "A binding energy is the energy that takes one electron out of that atom's core shell, with the other electrons relaxed and the nuclei held, as in the main line of an X-ray photoelectron spectrum (XPS). It counts from the Fermi level. For a shift from a gas, the clean face's work function is added. A shift is this line less the other, so that a positive one is a higher binding energy. Its initial-state part is the change in the depth of the shell's Kohn–Sham level without a hole, and its final-state part is the rest, which is negative where the hole is better screened. Satellites, multiplets and vibrations are left out.", "method": "Plane-wave PAW DFT in VASP 6.6.1, in r²SCAN, RPBE and PBEsol, all on that one structure, with a cutoff of 450 eV, real-space projectors, Gaussian smearing of 0.15 eV, a Γ-centred 3×3 mesh, and the Coulomb kernel cut off across the vacuum. The PAW files are Ti_sv, N_GW, In_d, C and H. Each energy is the difference of two self-consistent total energies, with and without the hole (ΔSCF). The hole is spherical and has no spin, and the rest of the core is frozen. The runs have no spin. The electron goes to the Fermi level. Our own classical correction, for a charge and its mirror image with the calculated dipole, takes out the repulsion of the hole's periodic images. Charges are Bader's, from critic2, and count the hole's own. They're only a rough guide to a shift, since a hole makes its atom's basin swell, and the border between two atoms of one element moves easily. So a species' gain of Bader electrons overstates what the hole draws from the slab, most of all where its atom is bonded to the surface. A bond here is a distance within about 0.4 Å of the sum of two covalent radii.", "scale": "The calculation gives only differences, so each functional is made to match one measured line of each element, which no shift depends on: In 3d5/2 at 443.9 eV from the Fermi level in indium (as given by the X-Ray Data Booklet); C 1s at 290.84 eV in CH4 gas (as given by Wang and Chong, 2025); N 1s at 405.52 eV in NH3 gas (as given by Jana and Herbert, 2023); Ti 2p3/2 at 453.8 eV from the Fermi level in titanium (as given by the X-Ray Data Booklet).", "known_errors": "Our lab check was on faces of metals, clean and with atoms or small molecules. r²SCAN missed 19 measured shifts of the substrate's own top atoms by 0.07 eV on average, or 20% of their mean size (RPBE by 0.06 eV and PBEsol by 0.06 eV), and by 0.1 at most, and had the right sign in 15 of the 15 of 0.2 eV or more. It missed 34 binding energies by 0.20 eV on average, or 0.05% (RPBE by 0.26 eV and PBEsol by 0.27 eV), and by 0.7 at most. In a change of those from one species or surface to another it missed by 0.29 eV, or 23% of the changes' mean size. That met our own marks. It had no case like this one, with such a species on this sort of substrate, so these values' errors may be larger. The scale of In and Ti is set in a metallic crystal, and carries over to other materials less well. On such scales r²SCAN's binding energies of gases were off from measurements by -0.1 to +0.1 eV for Sn, -1.2 to -0.3 eV for Ti, -1.1 to -0.3 eV for Cr, +0.3 to +0.4 eV for Fe and +0.2 to +0.9 eV for Co (at most 0.3%), and no other element was tested. A distance between such a line and another element's has that error too, and shifts between like compounds should be surer. On the molecules by which we chose the PAW files, r²SCAN's shifts differed on average from those of all-electron PySCF, whose whole core relaxes, by 0.04 eV for In (2%; 3 molecules; 0.08 eV in the final-state part alone), 0.05 eV for C (1%; 10 molecules; 0.03 eV in the final-state part alone), 0.04 eV for N (1%; 8 molecules; 0.02 eV in the final-state part alone) and 0.09 eV for Ti (3%; 3 molecules; 0.10 eV in the final-state part alone). In tests on Al, Cu or Ru, a line moved by 0.02 eV on average and 0.07 at most with the holes twice as far apart, at the same coverage (6 holes, in PBEsol); by 0.01 eV on average and 0.02 at most with a finer k-mesh (6 holes, in PBEsol); by 0.04 eV on average and 0.14 at most with a cutoff of 600 eV and exact projectors (6 holes, in r²SCAN). At the top of a tall species the holes' distance moved one by 0.11 eV. No thicker slab of a metal was tested. No shift of a surface species from a free molecule was checked against measurements, and such a one also has the error of the face's vacuum level. The lines are for this coverage, and include the field of the species in the other cells. In three PBEsol tests outside metals, a quarter of the coverage moved a line by 0.14 to 0.37 eV, or 14 to 27% of the species' change to the vacuum level. A line also depends on its structure: bonds 0.02 Å shorter moved one molecule's Hf 4f by 0.22 eV.", "substrate": {"about": "Its own lines are of a hole in a supercell of 128 atoms of the bulk crystal, at the slab's calculated lattice. The scales' crystals have lattices of their own, so even a pure metal's line can differ a little from the one that sets its scale.", "binding_energy_eV": {"Ti 2p3/2": {"r²SCAN": 454.73, "RPBE": 454.75, "PBEsol": 454.76}, "N 1s": {"r²SCAN": 397.22, "RPBE": 397.22, "PBEsol": 397.43}}, "clean_face's_work_function_eV": {"r²SCAN": 2.71, "RPBE": 2.63, "PBEsol": 2.91}, "work_function_with_the_species_in_r²SCAN_eV": 2.91}, "lines": [{"line": "In 3d5/2", "atom": "In1", "which_is": "In in InMe3, bonded to 3 C, and to N of the surface", "atoms_like_it_with_itself": 1, "bond_lengths_ang": {"C": [2.19, 2.2, 2.22], "surface N": [2.33]}, "height_over_the_clean_face's_outermost_heavy_atom_ang": 2.4, "doubt": "With a hole in every cell the work function is under 2 eV, so the species probably draws too many electrons. In one such test, putting the holes twice as far apart cut those by 30%, and the line by 0.11 eV.", "binding_energy_eV": {"r²SCAN": 445.03, "RPBE": 444.91, "PBEsol": 444.86}, "shifts": [{"from": "free InMe3's In bonded to 3 C", "eV": {"r²SCAN": -2.76, "RPBE": -2.86, "PBEsol": -2.74}, "initial-state_part_in_r²SCAN_eV": -0.57, "final-state_part_in_r²SCAN_eV": -2.19}], "in_r²SCAN": {"bader_charge_without_and_with_the_hole_e": [1.21, 1.52], "species'_gain_of_bader_electrons_with_the_hole": 0.46, "correction_for_the_hole's_images_already_included_eV": -0.04}}, {"line": "C 1s", "atom": "C2", "which_is": "C in InMe3, bonded to 3 H and In", "atoms_like_it_with_itself": 3, "bond_lengths_ang": {"H": [1.09, 1.09, 1.1], "In": [2.19]}, "height_over_the_clean_face's_outermost_heavy_atom_ang": 2.9, "doubt": "With a hole in every cell the work function is under 2 eV, so the species probably draws too many electrons. In one such test, putting the holes twice as far apart cut those by 30%, and the line by 0.11 eV.", "binding_energy_eV": {"r²SCAN": 284.57, "RPBE": 284.5, "PBEsol": 284.5}, "shifts": [{"from": "free InMe3's C bonded to 3 H and In", "eV": {"r²SCAN": -2.07, "RPBE": -2.2, "PBEsol": -2.07}, "initial-state_part_in_r²SCAN_eV": -0.09, "final-state_part_in_r²SCAN_eV": -1.98}], "in_r²SCAN": {"bader_charge_without_and_with_the_hole_e": [-0.41, -1.26], "species'_gain_of_bader_electrons_with_the_hole": 0.48, "range_of_the_like_atoms'_initial-state_shifts_from_this_one_eV": [-0.1, 0.04], "correction_for_the_hole's_images_already_included_eV": -0.04}}, {"line": "N 1s", "atom": "N3", "which_is": "surface N bonded to 5 Ti, and to In of the species", "atoms_like_it_with_itself": 1, "bond_lengths_ang": {"Ti": [2.16, 2.16, 2.16, 2.17, 2.18], "species In": [2.33]}, "height_over_the_clean_face's_outermost_heavy_atom_ang": 0.0, "binding_energy_eV": {"r²SCAN": 397.1, "RPBE": 397.1, "PBEsol": 397.31}, "shifts": [{"from": "the substrate's own line", "eV": {"r²SCAN": -0.12, "RPBE": -0.12, "PBEsol": -0.12}, "initial-state_part_in_r²SCAN_eV": -0.05, "final-state_part_in_r²SCAN_eV": -0.07}], "in_r²SCAN": {"bader_charge_without_and_with_the_hole_e": [-1.8, -1.5], "correction_for_the_hole's_images_already_included_eV": 0.0}}], "agreement_of_the_functionals": {"shifts_whose_sign_they_agree_on": 3, "shifts_whose_sign_they_disagree_on": 0, "their_mean_span": "0.08 eV, or 5% of the shifts' mean size"}, "clean_face's_top_atoms'_binding_energies_in_r²SCAN_eV": ["N bonded to 5 Ti, 0.0 Å deep: 396.83", "N bonded to 6 Ti, 2.2 Å deep: 397.44"], "structure": {"about": "In Å, with z along the outward normal. The atoms with lines are numbered, and the rest of the species and the slab's nearest atoms follow.", "cell_ang": [[10.77, 0.0, 0.0], [0.0, 10.77, 0.0], [0.0, 0.0, 21.0]], "atoms": ["In1 0.00 0.00 0.00", "C2 1.32 -1.66 0.57", "N3 0.27 0.03 -2.32", "H 1.13 -2.58 0.02", "H 1.09 -1.88 1.62", "H 2.38 -1.42 0.49", "C 0.36 2.11 0.50", "H 1.42 2.37 0.49", "H -0.03 2.23 1.51", "H -0.18 2.85 -0.11", "C -2.10 -0.61 0.35", "H -2.94 -0.33 -0.28", "H -2.14 -1.69 0.51", "H -2.29 -0.11 1.31", "Ti 2.37 0.45 -2.52", "Ti -0.15 2.15 -2.48", "Ti 0.69 -2.08 -2.50", "Ti 0.25 0.03 -4.49", "Ti -1.87 -0.39 -2.46", "N -3.90 -0.80 -2.39", "N -0.57 4.18 -2.37", "N 1.09 -4.11 -2.36", "N 2.76 -1.63 -2.39", "N 1.93 2.52 -2.39", "N -2.24 1.70 -2.37", "N -1.40 -2.46 -2.37", "N 2.33 0.45 -4.51", "N -1.81 -0.38 -4.50", "N -0.15 2.10 -4.50", "N 0.67 -2.04 -4.50", "Ti -4.31 1.29 -2.52", "Ti 1.51 4.60 -2.52", "Ti -3.47 -2.88 -2.52", "Ti 3.17 -3.69 -2.52", "Ti -2.64 3.76 -2.52"]}, "run_times": ["the ground state of a slab in VASP, in PBEsol and then RPBE and then r²SCAN (117 atoms): 2,619 s on 16 vCPUs (AMD EPYC).", "a core hole of a slab in VASP, in PBEsol and then RPBE and then r²SCAN, 3 runs (117 atoms): 2,888 to 3,972 s each on 16 vCPUs (AMD EPYC, Intel Xeon)."]}